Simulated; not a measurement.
{"material": "amorphous Al₀.₅Sn₀.₅O₁.₀₇N₀.₄₆ on Si", "family": "amorphous insulators on silicon, germanium and other cubic channels", "design": {"channel": "Si", "host": "Al", "guest": "Sn", "share": 0.5, "nitrogen": 0.3}, "what": "one periodic stack of amorphous Al₀.₅Sn₀.₅O₁.₀₇N₀.₄₆ and Si(001), with two interfaces", "formula": "Al27Sn27N29O67Si88", "method": "A stack is periodic, with two abrupt interfaces on Si(001), and has no native oxide, interlayer, hydrogen or fixed charge. The insulator has just enough extra anions to take the electrons of the faces' cut bonds. The insulator was melted and quenched between the faces by the learned potential PET-MAD, with every mass set to 25 u, under restraints that keep the channel whole, its back bonds free of anions, the anions apart and the film unpolarised. Then r²SCAN relaxed it for up to about eight steps at one k-point, with the channel's inner planes held, and lined up the two sides by the potentials at their atoms. The insulator's edges are medians over 6 cells of the glass alone, which PET-MAD quenched and r²SCAN relaxed. They are from PBE0 with 1/ε∞ of exact exchange, in one snapshot of PET-MAD's zero-point and 300 K vibrations. The channel's edges are HSE06's at r²SCAN's lattice, with the valence edge raised as spin–orbit coupling raises r²SCAN's. The code is our DFT code, but for the channel's lattice and spin–orbit shift and the glass's ε∞, which are VASP's.", "check_against_measurements": {"summary": "This method failed its check, against internal photoemission from one group on 12 channels and photoemission from seven groups on silicon. Between channels, a change in the insulator's conduction edge over the channel's valence edge was 0.68 eV off (root mean square), where 0.5 was allowed and predicting no change gives 0.70. A change of insulator was 0.69 eV off for electrons, against 0.64, and 0.87 for holes, against 0.92. Without silica, both were about twice as far off as predicting no change. Against internal photoemission, the conduction edges of insulators other than silica lay 0.5 eV too low on silicon, on average, and 0.5 eV too high on germanium. Barriers for holes were 0.7 eV too high on average, and Al₂O₃'s and HfO₂'s on silicon 0.9 to 2.3 eV too high. Nine of the alloy channels weren't compared, SiGe among them. The channel's gap, which the barrier for electrons subtracts, is unchecked, as are the density, the permittivity and the bonds.", "properties": {}}, "caveats": ["The potential feels no long-range field, and it sets where the ions near the interface end up, and so the interface's dipole. Melting eight pairs again in r²SCAN moved their mean barriers by up to 0.7 eV, and the standard errors leave that out.", "A stack has a gap if r²SCAN gives it over 0.3 eV at its one k-point. The others are averaged in, and the mean is unsound if they are the majority.", "By our own rule, a cell is partly crystallised if its cations' strongest Bragg peak is over half a perfect crystal's. Glassy ones have 0.15 to 0.4 of it, and some lie between.", "The hybrid's gaps of these glasses can miss those of real films by about 2 eV either way. Silica's is 9.9 eV against a measured 8.9 (Afanas'ev and Stesmans, 2000)."], "against_photoemission": "This very pair wasn't compared. In the check's Al₂O₃ on Si, the insulator's conduction edge over the channel's valence edge is 1.37 eV below the median of 4 series of measurements (whose values span 0.6 eV), and the barrier for holes is 1.87 eV above the median of 6 series of measurements (whose values span 1.0 eV). In the check's Al₂Hf₂O₇ on Si, the insulator's conduction edge over the channel's valence edge is 0.76 eV below one group's measured value, and the barrier for holes is 1.77 eV above one group's measured value. In the check's AlLaO₃ on Si, the insulator's conduction edge over the channel's valence edge is within 0.1 eV of one group's measured value, and the barrier for holes is 0.36 eV above what follows from that group's gap of the insulator. Nitrogen moves the valence edge, and this design may miss by another amount.", "this_stack": {"electron_barrier_ev": null, "hole_barrier_ev": null, "r2scan_gap_at_one_k_point_ev": 0.035}, "mean_of_all_stacks": {"electron_barrier_ev": null, "hole_barrier_ev": null, "percent_with_a_gap": 10.0}, "partly_crystallised": false, "strongest_bragg_peak_of_the_cations": 0.209, "mean_atom_of_the_channel_faces": {"bonds_to_insulator_anions": 2.0, "bonds_to_insulator_cations": 0.0, "bonds_along_the_face": 0.0, "share_with_under_four_bonds": 0.0}, "largest_force_left_ev_angstrom": 0.064, "quench_ps": 13.8, "structure_from_learned_potential": {"lattice_angstrom": [[10.88, 0.0, 0.0], [0.0, 10.88, 0.0], [0.0, 0.0, 31.912]], "sites_fractional": [["Si", 0.0263, 0.017, 0.4341], ["Si", 0.2307, 0.2182, 0.4337], ["Si", 0.9997, 0.5344, 0.4217], ["Si", 0.2158, 0.7337, 0.4313], ["Si", 0.5052, 0.032, 0.4303], ["Si", 0.7315, 0.225, 0.4319], ["Si", 0.5149, 0.5088, 0.4298], ["Si", 0.7223, 0.722, 0.4278], ["Si", 0.1177, 0.3689, 0.3895], ["Si", 0.3733, 0.135, 0.3832], ["Si", 0.1194, 0.8753, 0.3852], ["Si", 0.366, 0.6196, 0.3882], ["Si", 0.6266, 0.371, 0.3859], ["Si", 0.8788, 0.1215, 0.3881], ["Si", 0.6167, 0.8778, 0.3888], ["Si", 0.8655, 0.6368, 0.3777], ["Si", 0.9972, 0.2489, 0.3431], ["Si", 0.2497, 0.9999, 0.3427], ["Si", 0.0011, 0.7547, 0.3394], ["Si", 0.2454, 0.4933, 0.3439], ["Si", 0.502, 0.2529, 0.3409], ["Si", 0.7497, 0.9969, 0.3442], ["Si", 0.4942, 0.7486, 0.3446], ["Si", 0.747, 0.496, 0.341], ["Si", 0.125, 0.125, 0.2983], ["Si", 0.375, 0.375, 0.2983], ["Si", 0.125, 0.625, 0.2983], ["Si", 0.375, 0.875, 0.2983], ["Si", 0.625, 0.125, 0.2983], ["Si", 0.875, 0.375, 0.2983], ["Si", 0.625, 0.625, 0.2983], ["Si", 0.875, 0.875, 0.2983], ["Si", 0.0, 0.0, 0.2557], ["Si", 0.25, 0.25, 0.2557], ["Si", 0.0, 0.5, 0.2557], ["Si", 0.25, 0.75, 0.2557], ["Si", 0.5, 0.0, 0.2557], ["Si", 0.75, 0.25, 0.2557], ["Si", 0.5, 0.5, 0.2557], ["Si", 0.75, 0.75, 0.2557], ["Si", 0.125, 0.375, 0.2131], ["Si", 0.375, 0.125, 0.2131], ["Si", 0.125, 0.875, 0.2131], ["Si", 0.375, 0.625, 0.2131], ["Si", 0.625, 0.375, 0.2131], ["Si", 0.875, 0.125, 0.2131], ["Si", 0.625, 0.875, 0.2131], ["Si", 0.875, 0.625, 0.2131], ["Si", 0.0, 0.25, 0.1705], ["Si", 0.25, 0.0, 0.1705], ["Si", 0.0, 0.75, 0.1705], ["Si", 0.25, 0.5, 0.1705], ["Si", 0.5, 0.25, 0.1705], ["Si", 0.75, 0.0, 0.1705], ["Si", 0.5, 0.75, 0.1705], ["Si", 0.75, 0.5, 0.1705], ["Si", 0.125, 0.125, 0.1278], ["Si", 0.375, 0.375, 0.1278], ["Si", 0.125, 0.625, 0.1278], ["Si", 0.375, 0.875, 0.1278], ["Si", 0.625, 0.125, 0.1278], ["Si", 0.875, 0.375, 0.1278], ["Si", 0.625, 0.625, 0.1278], ["Si", 0.875, 0.875, 0.1278], ["Si", 0.9948, 0.0075, 0.085], ["Si", 0.2576, 0.2423, 0.087], ["Si", 0.9979, 0.5025, 0.0847], ["Si", 0.2491, 0.753, 0.0853], ["Si", 0.5021, 0.0017, 0.0822], ["Si", 0.7481, 0.2519, 0.0832], ["Si", 0.4994, 0.5006, 0.0868], ["Si", 0.753, 0.7517, 0.0841], ["Si", 0.133, 0.3711, 0.049], ["Si", 0.3779, 0.1298, 0.0387], ["Si", 0.1275, 0.886, 0.0449], ["Si", 0.3815, 0.6306, 0.045], ["Si", 0.6197, 0.3798, 0.0427], ["Si", 0.8759, 0.1343, 0.0385], ["Si", 0.6412, 0.8875, 0.0397], ["Si", 0.8737, 0.6246, 0.0396], ["Si", 0.0296, 0.2451, 0.0012], ["Si", 0.2264, 0.0254, 0.9977], ["Si", 0.9864, 0.7804, 0.0036], ["Si", 0.2717, 0.4799, 0.0078], ["Si", 0.4821, 0.2801, 0.9951], ["Si", 0.7856, 0.9951, 0.988], ["Si", 0.5299, 0.7369, 0.0041], ["Si", 0.7216, 0.5173, 0.997], ["N", 0.4957, 0.0157, 0.8889], ["Sn", 0.6563, 0.9172, 0.6627], ["Sn", 0.3436, 0.4705, 0.9211], ["Sn", 0.9166, 0.0524, 0.6235], ["O", 0.9066, 0.5036, 0.459], ["N", 0.2586, 0.8018, 0.4775], ["O", 0.7008, 0.1331, 0.7579], ["O", 0.3764, 0.5567, 0.6474], ["Al", 0.8105, 0.107, 0.797], ["Sn", 0.5217, 0.1663, 0.7671], ["O", 0.9472, 0.3916, 0.8653], ["O", 0.5932, 0.5566, 0.597], ["O", 0.4221, 0.0066, 0.4713], ["Al", 0.078, 0.5543, 0.5305], ["O", 0.3607, 0.2204, 0.7414], ["Sn", 0.9323, 0.4662, 0.6591], ["O", 0.7437, 0.3866, 0.7928], ["O", 0.2704, 0.6754, 0.7091], ["N", 0.9848, 0.8162, 0.7181], ["O", 0.7027, 0.3073, 0.8875], ["O", 0.3733, 0.6473, 0.9075], ["Al", 0.1549, 0.2841, 0.6626], ["Al", 0.05, 0.0488, 0.8011], ["Sn", 0.7071, 0.6878, 0.8395], ["O", 0.1986, 0.144, 0.8896], ["Sn", 0.7427, 0.1375, 0.5243], ["O", 0.0823, 0.6713, 0.8599], ["N", 0.1655, 0.8903, 0.7996], ["O", 0.7321, 0.4994, 0.5188], ["Sn", 0.6183, 0.401, 0.8378], ["Sn", 0.2636, 0.4698, 0.6031], ["Al", 0.8873, 0.7573, 0.5817], ["O", 0.4427, 0.0082, 0.7898], ["O", 0.7378, 0.7357, 0.5582], ["Al", 0.1831, 0.9915, 0.9034], ["O", 0.8692, 0.4038, 0.6056], ["Sn", 0.1059, 0.2738, 0.8611], ["O", 0.7259, 0.5357, 0.8744], ["Sn", 0.9817, 0.7304, 0.9065], ["Sn", 0.8595, 0.8119, 0.7663], ["Sn", 0.7712, 0.4836, 0.7391], ["O", 0.6261, 0.3024, 0.5526], ["O", 0.3094, 0.3544, 0.6735], ["Sn", 0.6838, 0.2412, 0.6863], ["O", 0.0309, 0.9214, 0.9016], ["N", 0.1008, 0.9849, 0.6261], ["O", 0.2742, 0.1369, 0.661], ["Sn", 0.549, 0.4793, 0.6523], ["O", 0.4613, 0.8204, 0.9703], ["O", 0.7908, 0.752, 0.4713], ["Sn", 0.5723, 0.9415, 0.8341], ["Sn", 0.138, 0.7963, 0.6057], ["N", 0.6748, 0.8274, 0.7915], ["Al", 0.2224, 0.2898, 0.7619], ["Sn", 0.6003, 0.7258, 0.7388], ["N", 0.8478, 0.6401, 0.7974], ["Sn", 0.566, 0.1785, 0.5945], ["O", 0.4676, 0.4404, 0.4721], ["N", 0.3778, 0.3921, 0.9792], ["O", 0.5332, 0.1317, 0.703], ["O", 0.5478, 0.2135, 0.9571], ["Al", 0.0196, 0.9977, 0.5311], ["O", 0.9875, 0.1197, 0.8498], ["N", 0.724, 0.0664, 0.847], ["Al", 0.3362, 0.4052, 0.5018], ["O", 0.5135, 0.6178, 0.5283], ["O", 0.7595, 0.4393, 0.9574], ["O", 0.2794, 0.2761, 0.477], ["O", 0.259, 0.9692, 0.9524], ["N", 0.5146, 0.8395, 0.6976], ["O", 0.9468, 0.1647, 0.7729], ["O", 0.9052, 0.9599, 0.8007], ["N", 0.7959, 0.2601, 0.4785], ["O", 0.1207, 0.1308, 0.9887], ["Al", 0.2652, 0.508, 0.6934], ["O", 0.2313, 0.5312, 0.5007], ["Al", 0.2824, 0.9984, 0.7737], ["O", 0.2816, 0.4537, 0.7466], ["O", 0.3955, 0.4179, 0.5549], ["O", 0.9441, 0.6487, 0.5381], ["O", 0.0598, 0.7411, 0.9621], ["N", 0.7717, 0.0474, 0.9378], ["Al", 0.8169, 0.4357, 0.9046], ["O", 0.0051, 0.2121, 0.6424], ["O", 0.6208, 0.1237, 0.4428], ["O", 0.6234, 0.6301, 0.986], ["Al", 0.4265, 0.8984, 0.5999], ["N", 0.3013, 0.8567, 0.6366], ["O", 0.9961, 0.8668, 0.5624], ["O", 0.5746, 0.8388, 0.612], ["N", 0.7213, 0.0926, 0.6411], ["N", 0.6129, 0.6209, 0.4347], ["O", 0.9432, 0.5534, 0.9238], ["O", 0.4557, 0.4548, 0.8725], ["N", 0.157, 0.3833, 0.8112], ["Al", 0.3552, 0.8048, 0.6892], ["O", 0.5631, 0.572, 0.8155], ["O", 0.9568, 0.4387, 0.7576], ["Sn", 0.4291, 0.8463, 0.9107], ["Al", 0.9652, 0.2858, 0.7379], ["Sn", 0.6297, 0.1411, 0.9055], ["Al", 0.2017, 0.7654, 0.8382], ["Al", 0.2181, 0.9876, 0.6693], ["O", 0.1158, 0.2676, 0.7187], ["O", 0.515, 0.259, 0.8193], ["Sn", 0.8678, 0.9933, 0.8828], ["N", 0.8456, 0.3282, 0.7002], ["O", 0.1894, 0.5326, 0.9685], ["N", 0.8271, 0.5958, 0.6867], ["N", 0.5319, 0.2911, 0.6429], ["O", 0.8305, 0.8649, 0.6321], ["Sn", 0.3341, 0.6833, 0.5222], ["O", 0.1876, 0.019, 0.5332], ["Al", 0.4034, 0.2267, 0.6844], ["O", 0.315, 0.6452, 0.8235], ["N", 0.1233, 0.4652, 0.6572], ["N", 0.6045, 0.421, 0.7104], ["O", 0.9842, 0.705, 0.6269], ["N", 0.422, 0.0622, 0.5877], ["Sn", 0.9968, 0.2978, 0.5784], ["Al", 0.0685, 0.4618, 0.9392], ["O", 0.1783, 0.4072, 0.9023], ["N", 0.9261, 0.1209, 0.5605], ["N", 0.0079, 0.4008, 0.5269], ["O", 0.2647, 0.8639, 0.8791], ["N", 0.2615, 0.9255, 0.7202], ["O", 0.8269, 0.7998, 0.8813], ["Al", 0.7957, 0.6502, 0.5135], ["Al", 0.8592, 0.405, 0.4992], ["O", 0.4293, 0.8049, 0.5562], ["O", 0.1007, 0.6361, 0.4382], ["Al", 0.579, 0.4667, 0.5453], ["N", 0.1971, 0.6376, 0.5703], ["Al", 0.5781, 0.7141, 0.5717], ["O", 0.8808, 0.8776, 0.9874], ["Al", 0.267, 0.9765, 0.4835], ["Sn", 0.9874, 0.5146, 0.8136], ["Sn", 0.1458, 0.7825, 0.7445], ["O", 0.968, 0.9792, 0.4793], ["Al", 0.2419, 0.5272, 0.793], ["O", 0.754, 0.8232, 0.7079], ["Al", 0.4498, 0.6201, 0.8548], ["Sn", 0.2424, 0.1129, 0.5894], ["N", 0.1679, 0.078, 0.4464], ["N", 0.5393, 0.7694, 0.864], ["Al", 0.8886, 0.7524, 0.6751], ["N", 0.185, 0.2906, 0.5969], ["O", 0.0011, 0.3298, 0.9608], ["O", 0.1903, 0.1307, 0.7876], ["O", 0.1186, 0.6286, 0.7812]]}, "structure_after_r2scan": {"lattice_angstrom": [[10.88, 0.0, 0.0], [0.0, 10.88, 0.0], [0.0, 0.0, 31.912]], "sites_fractional": [["Si", 0.0274, 0.0125, 0.4332], ["Si", 0.2325, 0.2132, 0.4334], ["Si", 0.0014, 0.5313, 0.4213], ["Si", 0.2161, 0.7297, 0.4306], ["Si", 0.5062, 0.0294, 0.4295], ["Si", 0.7331, 0.2193, 0.4312], ["Si", 0.5152, 0.5047, 0.4284], ["Si", 0.7252, 0.7182, 0.4271], ["Si", 0.1197, 0.3665, 0.3892], ["Si", 0.3739, 0.1328, 0.3822], ["Si", 0.1208, 0.873, 0.3842], ["Si", 0.3649, 0.6199, 0.387], ["Si", 0.6305, 0.3666, 0.385], ["Si", 0.8801, 0.1178, 0.3869], ["Si", 0.6165, 0.8759, 0.3877], ["Si", 0.8677, 0.6332, 0.3767], ["Si", 0.9977, 0.2482, 0.3429], ["Si", 0.2499, 0.999, 0.342], ["Si", 0.0011, 0.754, 0.3391], ["Si", 0.2451, 0.4926, 0.3436], ["Si", 0.502, 0.2519, 0.3406], ["Si", 0.7487, 0.9959, 0.3437], ["Si", 0.4945, 0.7473, 0.3441], ["Si", 0.7466, 0.4951, 0.3406], ["Si", 0.125, 0.125, 0.2983], ["Si", 0.375, 0.375, 0.2983], ["Si", 0.125, 0.625, 0.2983], ["Si", 0.375, 0.875, 0.2983], ["Si", 0.625, 0.125, 0.2983], ["Si", 0.875, 0.375, 0.2983], ["Si", 0.625, 0.625, 0.2983], ["Si", 0.875, 0.875, 0.2983], ["Si", 0.0, 0.0, 0.2557], ["Si", 0.25, 0.25, 0.2557], ["Si", 0.0, 0.5, 0.2557], ["Si", 0.25, 0.75, 0.2557], ["Si", 0.5, 0.0, 0.2557], ["Si", 0.75, 0.25, 0.2557], ["Si", 0.5, 0.5, 0.2557], ["Si", 0.75, 0.75, 0.2557], ["Si", 0.125, 0.375, 0.2131], ["Si", 0.375, 0.125, 0.2131], ["Si", 0.125, 0.875, 0.2131], ["Si", 0.375, 0.625, 0.2131], ["Si", 0.625, 0.375, 0.2131], ["Si", 0.875, 0.125, 0.2131], ["Si", 0.625, 0.875, 0.2131], ["Si", 0.875, 0.625, 0.2131], ["Si", 0.0, 0.25, 0.1705], ["Si", 0.25, 0.0, 0.1705], ["Si", 0.0, 0.75, 0.1705], ["Si", 0.25, 0.5, 0.1705], ["Si", 0.5, 0.25, 0.1705], ["Si", 0.75, 0.0, 0.1705], ["Si", 0.5, 0.75, 0.1705], ["Si", 0.75, 0.5, 0.1705], ["Si", 0.125, 0.125, 0.1278], ["Si", 0.375, 0.375, 0.1278], ["Si", 0.125, 0.625, 0.1278], ["Si", 0.375, 0.875, 0.1278], ["Si", 0.625, 0.125, 0.1278], ["Si", 0.875, 0.375, 0.1278], ["Si", 0.625, 0.625, 0.1278], ["Si", 0.875, 0.875, 0.1278], ["Si", 0.9958, 0.0057, 0.0845], ["Si", 0.2577, 0.2419, 0.0866], ["Si", 0.9984, 0.5015, 0.0846], ["Si", 0.2497, 0.7521, 0.0851], ["Si", 0.5029, 0.0006, 0.082], ["Si", 0.7483, 0.2509, 0.0831], ["Si", 0.4996, 0.4999, 0.0861], ["Si", 0.7532, 0.7507, 0.0837], ["Si", 0.132, 0.3703, 0.0485], ["Si", 0.3776, 0.1273, 0.0384], ["Si", 0.1273, 0.8827, 0.0441], ["Si", 0.3795, 0.6288, 0.0441], ["Si", 0.6196, 0.3767, 0.0421], ["Si", 0.8755, 0.1326, 0.0383], ["Si", 0.6402, 0.8854, 0.0392], ["Si", 0.8734, 0.6219, 0.0393], ["Si", 0.0296, 0.2428, 0.0008], ["Si", 0.225, 0.0232, 0.9975], ["Si", 0.986, 0.7764, 0.0028], ["Si", 0.2718, 0.4769, 0.0069], ["Si", 0.4823, 0.2759, 0.9946], ["Si", 0.7863, 0.9913, 0.9881], ["Si", 0.5298, 0.7331, 0.0035], ["Si", 0.7214, 0.5144, 0.9964], ["N", 0.499, 0.0088, 0.8878], ["Sn", 0.6587, 0.9064, 0.6611], ["Sn", 0.3441, 0.4644, 0.9202], ["Sn", 0.9178, 0.0438, 0.6221], ["O", 0.9072, 0.4998, 0.4582], ["N", 0.2618, 0.7959, 0.4765], ["O", 0.7017, 0.1189, 0.7571], ["O", 0.3776, 0.5466, 0.6452], ["Al", 0.8131, 0.0961, 0.7959], ["Sn", 0.524, 0.1575, 0.7654], ["O", 0.9468, 0.3823, 0.8632], ["O", 0.5933, 0.5483, 0.595], ["O", 0.423, 0.002, 0.4701], ["Al", 0.0807, 0.5466, 0.529], ["O", 0.3628, 0.2107, 0.7395], ["Sn", 0.9334, 0.4528, 0.6572], ["O", 0.7368, 0.3765, 0.7898], ["O", 0.2702, 0.6647, 0.7068], ["N", 0.986, 0.8062, 0.7169], ["O", 0.7016, 0.3009, 0.8864], ["O", 0.372, 0.6402, 0.9056], ["Al", 0.1583, 0.2741, 0.6611], ["Al", 0.0517, 0.0396, 0.7996], ["Sn", 0.7064, 0.6807, 0.838], ["O", 0.1992, 0.1384, 0.8885], ["Sn", 0.7454, 0.1385, 0.5247], ["O", 0.0839, 0.6678, 0.8583], ["N", 0.1682, 0.8811, 0.7981], ["O", 0.7343, 0.4922, 0.517], ["Sn", 0.6171, 0.3933, 0.8365], ["Sn", 0.2637, 0.4617, 0.6015], ["Al", 0.8889, 0.7496, 0.581], ["O", 0.445, 0.9988, 0.7882], ["O", 0.7406, 0.7265, 0.5571], ["Al", 0.1847, 0.9859, 0.9029], ["O", 0.8694, 0.3902, 0.6036], ["Sn", 0.1058, 0.2668, 0.8598], ["O", 0.7276, 0.527, 0.8719], ["Sn", 0.9825, 0.7238, 0.9051], ["Sn", 0.8593, 0.8031, 0.765], ["Sn", 0.7686, 0.4734, 0.7366], ["O", 0.625, 0.295, 0.5499], ["O", 0.312, 0.3446, 0.6719], ["Sn", 0.6845, 0.2312, 0.6835], ["O", 0.0327, 0.9151, 0.9004], ["N", 0.1018, 0.9755, 0.6241], ["O", 0.2751, 0.1268, 0.6594], ["Sn", 0.5488, 0.467, 0.6496], ["O", 0.4638, 0.815, 0.9686], ["O", 0.7907, 0.7461, 0.4709], ["Sn", 0.5754, 0.935, 0.833], ["Sn", 0.1397, 0.7865, 0.6038], ["N", 0.6757, 0.819, 0.7898], ["Al", 0.2241, 0.2798, 0.7602], ["Sn", 0.6018, 0.7148, 0.737], ["N", 0.8498, 0.6331, 0.7967], ["Sn", 0.5667, 0.1667, 0.5916], ["O", 0.4686, 0.4347, 0.47], ["N", 0.379, 0.3891, 0.9788], ["O", 0.5354, 0.1221, 0.7009], ["O", 0.5473, 0.2083, 0.9564], ["Al", 0.0195, 0.9896, 0.5296], ["O", 0.989, 0.1117, 0.8481], ["N", 0.7274, 0.058, 0.8463], ["Al", 0.3385, 0.3985, 0.5004], ["O", 0.5182, 0.612, 0.5251], ["O", 0.7594, 0.4382, 0.9561], ["O", 0.2833, 0.2672, 0.4769], ["O", 0.2577, 0.9662, 0.9523], ["N", 0.5173, 0.8239, 0.694], ["O", 0.9479, 0.1549, 0.7709], ["O", 0.9084, 0.9503, 0.7987], ["N", 0.8003, 0.2533, 0.4774], ["O", 0.1207, 0.1292, 0.9881], ["Al", 0.2668, 0.4977, 0.692], ["O", 0.233, 0.5237, 0.4982], ["Al", 0.2845, 0.9888, 0.7719], ["O", 0.2836, 0.4436, 0.745], ["O", 0.3981, 0.4132, 0.553], ["O", 0.9474, 0.6405, 0.5368], ["O", 0.0574, 0.7342, 0.9611], ["N", 0.7735, 0.0433, 0.9376], ["Al", 0.8173, 0.4301, 0.9035], ["O", 0.0096, 0.2024, 0.6403], ["O", 0.6216, 0.1201, 0.4424], ["O", 0.6231, 0.6266, 0.9853], ["Al", 0.4283, 0.889, 0.5989], ["N", 0.3014, 0.8478, 0.635], ["O", 0.9977, 0.8581, 0.5607], ["O", 0.5784, 0.8329, 0.6094], ["N", 0.7248, 0.0815, 0.6395], ["N", 0.6165, 0.6145, 0.4297], ["O", 0.9448, 0.5459, 0.9211], ["O", 0.4547, 0.447, 0.8713], ["N", 0.1576, 0.3735, 0.8094], ["Al", 0.3566, 0.7939, 0.6874], ["O", 0.5625, 0.5641, 0.8143], ["O", 0.9529, 0.4275, 0.7563], ["Sn", 0.4322, 0.8401, 0.9092], ["Al", 0.9653, 0.276, 0.7362], ["Sn", 0.6308, 0.1345, 0.9051], ["Al", 0.2049, 0.7602, 0.838], ["Al", 0.2189, 0.977, 0.6678], ["O", 0.1168, 0.26, 0.717], ["O", 0.5139, 0.2516, 0.8174], ["Sn", 0.8689, 0.987, 0.8828], ["N", 0.8471, 0.3162, 0.6976], ["O", 0.1894, 0.5269, 0.9672], ["N", 0.8297, 0.5835, 0.6842], ["N", 0.5308, 0.2786, 0.6398], ["O", 0.8328, 0.8538, 0.6301], ["Sn", 0.3364, 0.6743, 0.5204], ["O", 0.1871, 0.011, 0.5316], ["Al", 0.4054, 0.2164, 0.6827], ["O", 0.3141, 0.6379, 0.8215], ["N", 0.1251, 0.4551, 0.6546], ["N", 0.6052, 0.4067, 0.7071], ["O", 0.9879, 0.6954, 0.6254], ["N", 0.4221, 0.0511, 0.5844], ["Sn", 0.0009, 0.2887, 0.5767], ["Al", 0.0694, 0.4557, 0.9379], ["O", 0.1791, 0.4005, 0.9008], ["N", 0.9267, 0.1131, 0.559], ["N", 0.0121, 0.3925, 0.5254], ["O", 0.2673, 0.8596, 0.8783], ["N", 0.2639, 0.9146, 0.7184], ["O", 0.8271, 0.7934, 0.8805], ["Al", 0.7995, 0.6424, 0.5126], ["Al", 0.8627, 0.3989, 0.498], ["O", 0.4291, 0.792, 0.5561], ["O", 0.1008, 0.6337, 0.4378], ["Al", 0.5807, 0.4607, 0.5434], ["N", 0.1989, 0.6283, 0.5683], ["Al", 0.58, 0.7065, 0.57], ["O", 0.8819, 0.8747, 0.9866], ["Al", 0.2682, 0.9703, 0.4824], ["Sn", 0.9868, 0.5053, 0.8116], ["Sn", 0.1471, 0.7724, 0.7433], ["O", 0.9674, 0.9741, 0.4779], ["Al", 0.2418, 0.5178, 0.7913], ["O", 0.7564, 0.8122, 0.7059], ["Al", 0.449, 0.6125, 0.8532], ["Sn", 0.2434, 0.1026, 0.5883], ["N", 0.1684, 0.0737, 0.4453], ["N", 0.5391, 0.7621, 0.8623], ["Al", 0.8907, 0.7407, 0.6738], ["N", 0.1886, 0.2812, 0.5949], ["O", 0.0006, 0.3244, 0.9596], ["O", 0.1914, 0.1207, 0.7852], ["O", 0.1173, 0.6151, 0.7781]]}, "definitions": "The barrier for holes is the channel's valence edge less the insulator's, and that for electrons is the insulator's conduction edge less the channel's. By our own rule, the glass's valence edge passes over one filled level for every 20 anions, which in oxides usually puts it 0.2 to 0.7 eV under the highest, and with nitrogen can put it further. Its conduction edge passes over up to as many empty levels that are spread over fewer than ten atoms.", "notes_on_the_results": {"why_null": "Most of this design's stacks have no gap, so charge can cross their interfaces and pin the line-up. The mean barriers are left null, as are those of each stack with no gap."}, "run_times": ["r²SCAN and HSE06 on the channel's crystal in our DFT code (8 atoms): 26 s on 16 vCPUs (Intel Xeon).", "melt, quench and vibrations of the glass with PET-MAD, 6 runs (121 atoms): 2,800 to 3,407 s each on 4 vCPUs (AMD EPYC).", "r²SCAN relaxation of the glass in our DFT code, 6 runs (121 atoms): 227 to 427 s each on 16 vCPUs (AMD EPYC).", "levels of the glass in our DFT code, once with HSE06 and twice with dielectric-dependent PBE0, 6 runs (121 atoms): 263 to 874 s each on 16 vCPUs (AMD EPYC, Intel Xeon).", "melt and quench of the insulator on the channel with PET-MAD, 10 runs (238 atoms): 907 to 1,417 s each on 16 vCPUs (AMD EPYC).", "r²SCAN relaxation of the stack in our DFT code, 10 runs (238 atoms): 168 to 496 s each on 16 vCPUs (AMD EPYC, Intel Xeon)."]}